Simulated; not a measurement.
{"formula": "C13H9N3O6S2", "space_group": "P-1", "property": "orbital make-up of the electronic states", "method": {"name": "r²SCAN+rVV10, with Löwdin's projections of the states", "program": "our DFT code", "known_error": "In our tests on 61 crystals, our DFT code and VASP agreed within 0.05 eV on a centre and 1 point on a share nine times in ten, but another choice of orbitals often changes a share by 10 to 60% of itself, and typically moves a centre by 0.1 eV, or by 0.3 for an early metal's d and 0.7 for a metal's p."}, "notes": ["Our DFT code projects the states on free atoms' orbitals, made orthogonal by Löwdin's method, and our own script averages over energy, so counts and shares are approximate.", "A shell's centre is the mean energy of the middle 80% of its filled states, over all its element's atoms, and its marks are the means around their 10% and 90% points. Its count includes its share of the bonds, so a formally empty shell has one too.", "What a shell has below the lowest energy that is counted, as in the 2s bands of N, O and F, is left out, so its count can be short.", "Energies are from the valence-band top, and states are counted down to −12 eV. A shell may have gaps between its marks, so its centre is a mean and needn't be a level. Weight in a distant band can pull a mark far out, and the centre too.", "The shares of the highest filled and the lowest empty state are means over any states that are degenerate with them. Those within 0.3 eV can differ, since a flatter band nearby can outweigh that state.", "The rest of the states lies in shells that aren't named, such as most elements' outer s, or in no orbital, as between the atoms."], "caution": "The crystal's structure or ground state is in some doubt; see the notes after the results.", "values": {"filled_shells": {"C 2p": {"electrons_per_atom": 2.7, "centre_eV": -5.01, "lower_mark_eV": -8.9, "upper_mark_eV": -1.2}, "H 1s": {"electrons_per_atom": 0.6, "centre_eV": -5.85, "lower_mark_eV": -9.1, "upper_mark_eV": -3.7}, "O 2p": {"electrons_per_atom": 4.3, "centre_eV": -4.09, "lower_mark_eV": -8.9, "upper_mark_eV": -1.8}, "N 2p": {"electrons_per_atom": 1.8, "centre_eV": -8.41, "lower_mark_eV": -9.1, "upper_mark_eV": -7.0}, "S 3p": {"electrons_per_atom": 3.7, "centre_eV": -3.33, "lower_mark_eV": -7.2, "upper_mark_eV": -0.5}}, "shares_within_0.3_eV_of_the_valence_band_top_percent": {"C 2p": 84, "S 3p": 13, "O 2p": 2, "the rest": 1}, "shares_within_0.3_eV_of_the_conduction_band_bottom_percent": {"O 2p": 39, "C 2p": 33, "N 2p": 23, "H 1s": 1, "S 3p": 1, "the rest": 3}, "shares_of_the_highest_filled_state_percent": {"C 2p": 85, "S 3p": 11, "O 2p": 2, "the rest": 1}, "shares_of_the_lowest_empty_state_percent": {"O 2p": 40, "C 2p": 33, "N 2p": 23, "H 1s": 1, "the rest": 3}}, "structure": {"cell": {"a": 6.636, "b": 8.847, "c": 12.602, "alpha": 83.09, "beta": 88.13, "gamma": 71.25}, "sites": [["C", "2i", 0.0971, 0.0576, 0.2344], ["C", "2i", 0.0937, 0.0552, 0.3431], ["C", "2i", 0.1221, 0.5352, 0.7571], ["C", "2i", 0.169, 0.8994, 0.2051], ["C", "2i", 0.2232, 0.3596, 0.7505], ["C", "2i", 0.2178, 0.7791, 0.2918], ["C", "2i", 0.27, 0.2419, 0.8398], ["C", "2i", 0.2629, 0.2962, 0.652], ["C", "2i", 0.2927, 0.6208, 0.2627], ["C", "2i", 0.2983, 0.6232, 0.1538], ["C", "2i", 0.329, 0.1341, 0.6403], ["C", "2i", 0.3384, 0.0782, 0.8324], ["C", "2i", 0.3651, 0.0266, 0.7322], ["H", "2i", 0.0159, 0.5543, 0.8253], ["H", "2i", 0.0323, 0.592, 0.6845], ["H", "2i", 0.0528, 0.1657, 0.1788], ["H", "2i", 0.0475, 0.1563, 0.3891], ["H", "2i", 0.2429, 0.5922, 0.7673], ["H", "2i", 0.3404, 0.5115, 0.3177], ["H", "2i", 0.3475, 0.5215, 0.1086], ["H", "2i", 0.3527, 0.0943, 0.5617], ["H", "2i", 0.3714, -0.0072, 0.9035], ["O", "2i", 0.1736, 0.3637, 0.4737], ["O", "2i", 0.2526, 0.1824, 0.0226], ["O", "2i", 0.2446, 0.4232, 0.9618], ["O", "2i", 0.2943, 0.5232, 0.5516], ["O", "2i", 0.4511, 0.7629, 0.8065], ["O", "2i", 0.4609, 0.8118, 0.6339], ["N", "2i", 0.2527, 0.2865, 0.9491], ["N", "2i", 0.2403, 0.4035, 0.5519], ["N", "2i", 0.4315, 0.8545, 0.7236], ["S", "2i", 0.1755, 0.8631, 0.4103], ["S", "2i", 0.2152, 0.8151, 0.0866]], "relaxed_in": "r²SCAN+rVV10", "starting_structure": "a measured one from the Crystallography Open Database"}, "ground_state": {"method": "r²SCAN+rVV10", "program": "our DFT code", "energy_above_hull_meV_per_atom": 529, "magnetic_order": "none"}, "notes_on_the_results": {"notes": ["The remaining notes are on the crystal's structure and ground state.", "In our tests on crystals of molecules, so narrow a gap in r²SCAN+rVV10 was typically 25 to 40% narrower than HSE06's, which may itself be too narrow."]}, "run_times": {"this_property": ["Our DFT code, r²SCAN+rVV10 single point with density of states (66 atoms, 36 k-points, 315-point k-mesh for the density of states): 7.6 min on 16 vCPUs (Intel Xeon)."]}}